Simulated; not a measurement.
{"material": "amorphous SiO₂/largely crystalline HfO₂ with an oxide layer of B, at 10.9×10¹⁴ cations/cm²", "family": "thinner and thicker dipole layers between amorphous silica and largely crystalline hafnia", "design": {"dopant": "B", "codopant": null, "share": 50, "cations": 12}, "added_cations_1e14_per_cm2": {"B": 10.88}, "method": "Learned potentials made this structure. NEP89 quenched the two films, and PET-MAD relaxed them, and then, with every mass set to 25 u, melted the middle of the stack at 5000 K, held it at 3200 K for 4.5 ps, cooled it to 1400 K in 9 ps and then to 100 K, and relaxed it. r²SCAN at 500 eV (PAW, Γ point, dipole correction) then relaxed it for up to 12 steps, towards 0.12 eV/Å. Atoms tagged 0 stayed where the potentials put them, and those tagged 2 moved as one body. The undoped stacks' and crystalline oxides' values were calculated beforehand in the DFT code, with the same PAW files. A threshold shift is the vacuum step of a blank, which is the same stack with a layer of HfO₂, less this stack's. The blank's layer has as many cations as this one. What HSE06 adds to the blank is taken from a blank with eight. No cell was tested for whether bonds still join the silica to the hafnia.", "check_against_measurements": "At this dose the method failed its check. With La, Al and Y, mean shifts from the blank were 0.37 V off, where predicting no shift gives 0.29, though the three came out in the measured order. From the stack with no layer, which wasn't the check's zero, they were 0.20 V off. The measured values were interpolated or scaled from other doses, and the other elements and quantities are unchecked at this one. No measured shift was compared for B.", "limits": "There is no silicon channel, gate metal or fixed charge, and the layer was put at the interface by hand. The potentials have no explicit long-range electrostatics. PET-MAD's energies favour large dipoles more than r²SCAN's do, so it probably exaggerates differences between layers. The slab's free faces can set its gap. The melt's height is fixed by an assumed volume for each oxide, which the added thickness mostly repeats.", "note": "This is one small glass. Its step scatters from glass to glass by 0.6 to 1.2 V, depending on the layer, so only the mean of many is a prediction. A state's shares are as the DFT code divides it among the atoms, and another division would give other shares.", "zero_of_the_shifts": "The blank only adds HfO₂ to HfO₂, which should shift nothing, yet its vacuum step lies 0.41 ± 0.05 V from that of the stack with no layer, for an unknown cause. So the zero of these shifts is unsure by about that much, and those from the blank were mostly more negative than the measured ones. This layer's mean shift is negative from the blank and positive from the stack with no layer, so the calculation doesn't show which way it moves a threshold.", "threshold_shift_of_all_cells_V": {"mean": -0.184, "standard_error": 0.105, "cells": 127, "mean_from_the_stack_with_no_layer": 0.22}, "r2SCAN": {"vacuum_step_hafnia_less_silica_eV": -1.368, "slab_gap_eV": 4.238, "highest_filled_state_shares": {"Si": 0.0, "O": 0.95, "Hf": 0.04, "B": 0.0}, "lowest_empty_state_shares": {"Si": 0.0, "O": 0.38, "Hf": 0.61, "B": 0.01}, "threshold_shift_V": -0.476, "largest_force_left_eV_per_angstrom": 0.084, "dopants": {"B": {"effective_coordination_number": 3.04, "oxygen_bond_angstrom": 1.375, "share_of_its_oxygens_on_Si": 0.24, "share_of_its_oxygens_on_Hf": 0.55}}, "Si_O_Si_bridges": 44, "oxygens_on_one_Si": 8, "O_O_bonds": 0}, "structure_from_the_learned_potentials": {"cell_angstrom": [10.5, 10.5, 30.0], "elements": "Si O O O O Si O Si O O O O O O O O Si O O O O Si Si O Si Si Si Si O O O O O O O O O Si O O O Si Si O O O Si O Si Si Si Si O O Si O O O O O O O Si Si O O Si Si O Si O O Hf O O O Hf O O Hf O Hf Hf Hf O O O Hf Hf Hf O O O O O O O O O O O Hf O Hf Hf O O O Hf Hf O Hf O Hf O O O O O Hf Hf O O O O O Hf O O O O Hf Hf O Hf O O O O O O O Hf Hf O B O O O B B O B O O O B O B B B O B B O O B O O O O B O O", "tags": "111110011001101000000000011101110111111111001001100110110110101100000001212111111121211212121212122122221121111111212222212221112212211122221222111111111111111111111111111111", "positions_angstrom": [[1.297, 9.555, 11.455], [5.75, 3.086, 10.812], [8.034, 10.282, 12.785], [1.455, 8.2, 10.597], [4.392, 0.541, 10.432], [8.188, 0.898, 6.954], [1.486, 5.811, 5.305], [4.615, 1.922, 11.317], [9.865, 6.451, 10.959], [5.612, 6.841, 7.302], [10.018, 4.666, 8.564], [8.397, 3.331, 10.274], [7.755, 2.454, 16.449], [2.063, 1.444, 7.925], [8.735, 9.157, 10.458], [3.98, 1.221, 5.976], [5.26, 0.381, 6.547], [0.76, 6.857, 7.62], [5.217, 0.581, 8.148], [10.128, 4.132, 6.058], [8.543, 2.496, 7.281], [6.962, 6.324, 8.1], [1.515, 7.2, 6.214], [6.756, 0.891, 6.142], [4.861, 9.972, 9.256], [0.967, 6.724, 11.008], [9.86, 2.615, 10.585], [8.802, 1.161, 13.206], [9.312, 0.175, 5.98], [3.088, 2.51, 11.504], [7.444, 5.254, 11.702], [2.97, 4.828, 12.412], [3.102, 7.544, 6.428], [10.423, 9.389, 12.307], [5.082, 1.432, 12.787], [2.426, 9.904, 12.569], [6.22, 9.327, 9.864], [0.052, 4.446, 14.186], [1.487, 0.143, 10.275], [10.272, 1.692, 9.301], [6.567, 5.272, 9.341], [8.027, 3.246, 15.076], [1.259, 4.335, 6.018], [4.125, 8.691, 8.563], [1.62, 5.77, 9.871], [7.865, 5.227, 7.235], [2.407, 1.551, 6.295], [8.352, 7.626, 12.633], [8.754, 6.117, 12.125], [0.943, 5.465, 8.441], [9.067, 4.085, 7.313], [7.697, 9.166, 9.243], [7.823, 2.328, 13.74], [0.387, 9.993, 7.844], [8.842, 9.072, 12.061], [9.611, 3.573, 15.154], [1.448, 0.438, 5.599], [9.62, 1.688, 11.91], [7.126, 4.583, 15.003], [7.754, 7.709, 8.533], [0.71, 3.505, 10.936], [8.077, 10.421, 8.299], [6.993, 4.19, 10.524], [1.965, 3.567, 12.02], [0.643, 8.482, 5.662], [5.111, 9.277, 6.223], [0.287, 9.986, 6.221], [4.492, 8.036, 7.106], [2.027, 2.975, 5.561], [0.948, 0.635, 8.845], [1.867, 4.512, 7.522], [1.088, 3.449, 13.403], [8.52, 9.688, 23.156], [5.923, 6.081, 20.241], [4.639, 9.681, 24.643], [2.312, 8.813, 17.14], [7.852, 0.878, 20.692], [3.688, 9.531, 20.982], [8.312, 4.532, 18.936], [1.583, 10.464, 18.029], [8.635, 7.77, 18.829], [2.072, 5.428, 19.228], [0.686, 0.927, 24.253], [8.975, 9.718, 17.939], [7.405, 0.939, 22.873], [0.511, 6.285, 20.182], [9.743, 0.752, 14.468], [5.937, 0.934, 24.267], [7.199, 6.332, 18.623], [3.277, 6.172, 23.162], [6.274, 2.698, 20.364], [1.83, 9.674, 24.681], [8.622, 6.278, 21.049], [4.64, 6.176, 24.644], [1.87, 3.795, 16.027], [1.832, 6.172, 24.681], [5.374, 6.094, 14.971], [7.085, 6.188, 24.695], [1.835, 2.673, 24.68], [8.372, 0.968, 18.758], [4.69, 4.432, 22.679], [0.688, 7.925, 24.258], [4.686, 0.929, 22.681], [0.687, 4.424, 24.257], [5.044, 4.241, 20.684], [6.202, 10.412, 20.449], [4.643, 2.684, 24.636], [3.242, 6.577, 14.119], [7.215, 2.744, 18.262], [9.847, 7.918, 20.478], [5.939, 4.295, 17.86], [4.509, 0.899, 20.345], [0.862, 3.747, 20.111], [9.562, 4.527, 20.57], [9.932, 0.939, 22.67], [3.662, 2.697, 21.016], [9.937, 7.933, 22.674], [4.69, 7.924, 22.684], [9.89, 9.688, 24.628], [5.936, 4.434, 24.269], [8.523, 6.188, 23.162], [3.39, 6.096, 20.991], [7.408, 7.936, 22.876], [7.086, 2.685, 24.689], [7.082, 9.685, 24.686], [8.744, 9.636, 21.042], [4.404, 0.933, 16.794], [3.155, 7.286, 18.751], [2.159, 0.924, 22.865], [9.891, 6.182, 24.635], [8.73, 2.742, 21.06], [8.521, 2.688, 23.158], [3.276, 9.675, 23.164], [0.179, 9.28, 19.098], [4.465, 7.735, 20.329], [2.35, 1.501, 16.715], [9.934, 4.436, 22.673], [2.163, 7.923, 22.872], [7.407, 4.441, 22.878], [2.159, 4.424, 22.867], [1.994, 3.313, 18.294], [9.893, 2.684, 24.63], [5.938, 7.932, 24.271], [3.275, 2.676, 23.159], [7.246, 9.298, 17.188], [3.056, 7.726, 17.372], [10.37, 10.299, 16.553], [3.732, 6.94, 16.455], [1.371, 5.709, 17.425], [1.353, 5.04, 16.234], [1.161, 2.719, 19.202], [0.713, 1.48, 19.154], [6.53, 5.67, 15.586], [7.072, 6.312, 16.666], [5.418, 1.452, 15.147], [4.93, 9.526, 16.989], [4.601, 4.022, 17.85], [3.974, 3.216, 16.957], [4.737, 1.089, 14.049], [5.98, 8.97, 17.601], [4.114, 6.555, 15.185], [1.5, 6.601, 12.537], [2.432, 10.32, 13.866], [2.463, 2.939, 16.97], [0.744, 5.582, 15.128], [3.353, 0.415, 18.788], [2.62, 5.99, 13.06], [3.59, 0.327, 14.409], [1.368, 10.205, 14.717], [5.824, 8.057, 18.674], [9.544, 5.23, 13.199], [0.164, 0.097, 15.191], [5.604, 1.539, 18.255], [3.97, 4.563, 18.951]]}, "structure_after_r2SCAN": {"cell_angstrom": [10.5, 10.5, 30.0], "elements": "Si O O O O Si O Si O O O O O O O O Si O O O O Si Si O Si Si Si Si O O O O O O O O O Si O O O Si Si O O O Si O Si Si Si Si O O Si O O O O O O O Si Si O O Si Si O Si O O Hf O O O Hf O O Hf O Hf Hf Hf O O O Hf Hf Hf O O O O O O O O O O O Hf O Hf Hf O O O Hf Hf O Hf O Hf O O O O O Hf Hf O O O O O Hf O O O O Hf Hf O Hf O O O O O O O Hf Hf O B O O O B B O B O O O B O B B B O B B O O B O O O O B O O", "tags": "111110011001101000000000011101110111111111001001100110110110101100000001212111111121211212121212122122221121111111212222212221112212211122221222111111111111111111111111111111", "positions_angstrom": [[1.314, 9.476, 11.392], [5.726, 3.065, 10.788], [8.091, 10.133, 12.81], [1.443, 8.15, 10.491], [4.371, 0.52, 10.42], [8.188, 0.898, 6.954], [1.486, 5.811, 5.305], [4.598, 1.898, 11.296], [9.894, 6.37, 10.951], [5.612, 6.841, 7.302], [10.018, 4.666, 8.564], [8.379, 3.267, 10.255], [7.849, 2.116, 16.362], [2.063, 1.444, 7.925], [8.743, 9.105, 10.448], [3.98, 1.221, 5.976], [5.26, 0.381, 6.547], [0.76, 6.857, 7.62], [5.217, 0.581, 8.148], [10.128, 4.132, 6.058], [8.543, 2.496, 7.281], [6.962, 6.324, 8.1], [1.515, 7.2, 6.214], [6.756, 0.891, 6.142], [4.861, 9.972, 9.256], [0.988, 6.683, 10.976], [9.837, 2.551, 10.561], [8.908, 0.994, 13.164], [9.312, 0.175, 5.98], [3.066, 2.458, 11.472], [7.478, 5.17, 11.707], [2.881, 4.732, 12.443], [3.102, 7.544, 6.428], [10.463, 9.271, 12.272], [5.086, 1.404, 12.756], [2.486, 9.767, 12.471], [6.226, 9.338, 9.859], [0.054, 4.282, 14.172], [1.472, 0.124, 10.27], [10.262, 1.681, 9.252], [6.585, 5.263, 9.348], [8.042, 2.994, 15.032], [1.259, 4.335, 6.018], [4.125, 8.691, 8.563], [1.649, 5.713, 9.864], [7.865, 5.227, 7.235], [2.407, 1.551, 6.295], [8.387, 7.518, 12.627], [8.798, 6.018, 12.121], [0.943, 5.465, 8.441], [9.067, 4.085, 7.313], [7.702, 9.164, 9.239], [7.906, 2.14, 13.666], [0.387, 9.993, 7.844], [8.881, 8.952, 12.04], [9.589, 3.465, 15.155], [1.448, 0.438, 5.599], [9.641, 1.541, 11.826], [7.035, 4.237, 14.915], [7.754, 7.709, 8.533], [0.667, 3.465, 10.919], [8.077, 10.421, 8.299], [6.989, 4.147, 10.512], [1.917, 3.469, 12.006], [0.643, 8.482, 5.662], [5.111, 9.277, 6.223], [0.287, 9.986, 6.221], [4.492, 8.036, 7.106], [2.027, 2.975, 5.561], [0.948, 0.635, 8.845], [1.867, 4.512, 7.522], [1.031, 3.252, 13.365], [8.768, 9.256, 23.059], [6.108, 5.67, 20.128], [4.887, 9.249, 24.545], [2.433, 8.442, 17.083], [8.056, 0.45, 20.596], [3.902, 9.106, 20.884], [8.495, 4.121, 18.824], [1.706, 10.102, 17.941], [8.786, 7.34, 18.718], [2.244, 5.02, 19.171], [0.934, 0.494, 24.156], [9.104, 9.291, 17.798], [7.653, 0.507, 22.776], [0.684, 5.883, 20.106], [9.912, 0.627, 14.392], [6.185, 0.502, 24.169], [7.345, 5.915, 18.5], [3.525, 5.74, 23.065], [6.489, 2.294, 20.281], [2.078, 9.242, 24.583], [8.81, 5.86, 20.957], [4.888, 5.743, 24.546], [1.983, 3.448, 15.948], [2.08, 5.739, 24.584], [5.425, 5.876, 14.821], [7.333, 5.755, 24.597], [2.083, 2.24, 24.582], [8.519, 0.532, 18.642], [4.938, 3.999, 22.581], [0.936, 7.492, 24.16], [4.934, 0.497, 22.584], [0.935, 3.992, 24.159], [5.241, 3.82, 20.577], [6.401, 10.003, 20.322], [4.891, 2.251, 24.538], [3.278, 6.497, 14.079], [7.391, 2.34, 18.201], [10.015, 7.504, 20.356], [6.099, 3.88, 17.799], [4.699, 0.473, 20.222], [1.05, 3.348, 20.069], [9.733, 4.113, 20.474], [10.18, 0.506, 22.572], [3.873, 2.275, 20.906], [10.185, 7.5, 22.576], [4.938, 7.491, 22.587], [10.138, 9.255, 24.53], [6.184, 4.002, 24.171], [8.771, 5.755, 23.065], [3.598, 5.664, 20.9], [7.656, 7.503, 22.779], [7.334, 2.253, 24.591], [7.33, 9.253, 24.588], [8.937, 9.209, 20.949], [4.541, 0.573, 16.701], [3.292, 6.906, 18.692], [2.407, 0.492, 22.768], [10.139, 5.75, 24.538], [8.941, 2.315, 20.954], [8.769, 2.256, 23.06], [3.524, 9.243, 23.066], [0.304, 8.888, 18.968], [4.655, 7.315, 20.218], [2.477, 1.146, 16.64], [10.182, 4.004, 22.575], [2.411, 7.49, 22.775], [7.655, 4.009, 22.78], [2.407, 3.991, 22.77], [2.137, 2.942, 18.217], [10.141, 2.252, 24.532], [6.186, 7.499, 24.174], [3.523, 2.243, 23.061], [7.391, 8.86, 17.044], [3.164, 7.351, 17.329], [10.454, 9.991, 16.432], [3.847, 6.582, 16.412], [1.538, 5.352, 17.378], [1.498, 4.702, 16.182], [1.331, 2.334, 19.142], [0.863, 1.102, 19.101], [6.53, 5.375, 15.473], [7.114, 5.963, 16.555], [5.571, 1.134, 15.071], [5.084, 9.172, 16.87], [4.756, 3.632, 17.768], [4.109, 2.858, 16.86], [4.825, 0.898, 13.981], [6.12, 8.562, 17.466], [4.181, 6.337, 15.102], [1.546, 6.614, 12.494], [2.52, 10.123, 13.782], [2.597, 2.585, 16.884], [0.884, 5.316, 15.109], [3.486, 0.004, 18.699], [2.608, 5.934, 13.043], [3.686, 0.115, 14.318], [1.475, 9.957, 14.642], [5.958, 7.657, 18.544], [9.596, 5.15, 13.206], [0.275, -0.128, 15.106], [5.728, 1.166, 18.177], [4.131, 4.173, 18.866]]}, "run_times": ["melt and quench of 2 cells with the learned potential PET-MAD, 64 runs (174 atoms): 2,327 to 4,877 s each on 4 vCPUs (AMD EPYC, Intel Xeon).", "r²SCAN relaxation, 128 runs (174 atoms): 106 to 581 s each on 16 vCPUs (AMD EPYC, Intel Xeon).", "HSE06 single point, 4 runs (174 atoms): 406 to 969 s each on 16 vCPUs (AMD EPYC, Intel Xeon)."]}